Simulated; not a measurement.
{"formula": "WSe2", "space_group": "P6_3/mmc", "property": "band gap under pressure", "method": {"name": "r²SCAN+rVV10, from cells of slightly less and more volume with the shape and atoms relaxed, at 0 K", "program": "dft", "known_error": "In our tests of r²SCAN on nine mostly stiff crystals without moments, the gap's dE/d ln V was on average 1.0 eV from the measured one and its dE/dP 7 meV per GPa, though a soft crystal's error per GPa can be many times that."}, "notes": ["Its molecules, chains or layers are only weakly bound to one another, so the modulus, and any slope per GPa, is rough.", "The slopes leave out spin–orbit coupling, which can change them.", "The remaining notes are on the crystal's structure and ground state.", "The gap in r²SCAN+rVV10 is typically 20 to 30% too narrow, by our tests."], "caution": "Some of these results are doubtful; see the notes after them.", "structure": {"cell": {"a": 3.3, "c": 13.15}, "sites": [["W", "2c", "1/3", "2/3", 0.25], ["Se", "4f", "1/3", "2/3", 0.6233]], "relaxed_in": "r²SCAN+rVV10", "starting_structure": "a measured one from the Crystallography Open Database"}, "values": {"gap_slope_with_pressure_meV_per_GPa": -90.2, "gap_slope_with_log_volume_eV": 3.52, "least_direct_gap_slope_with_log_volume_eV": -0.71, "hydrostatic_bulk_modulus_GPa": 39.0}, "measured": ["Measured: bulk modulus 72 GPa."], "ground_state": {"method": "r²SCAN+rVV10", "program": "dft", "energy_above_hull_meV_per_atom": 0, "band_gap_eV": 1.12, "band_gap_with_spin_orbit_eV": 1.05, "magnetic_order": "none"}, "notes_on_the_results": {"notes": ["With 2% less and more volume (steps of 0.02 in ln V), and the shape and atoms relaxed, the pressure changes by +0.88 and −0.68 GPa, which is a bulk modulus of 39.0 GPa. Each 1% of volume changes a by 0.12% and c by 0.76%.", "The r²SCAN+rVV10 gap changes by −73 meV when squeezed and by +68 meV when stretched, so dE/d ln V is 3.52 eV and dE/dP is −90.2 meV per GPa.", "The least direct gap changes by +13 meV when squeezed and by −15 meV when stretched, so its dE/d ln V is −0.71 eV and its dE/dP is 18.3 meV per GPa.", "A slope of under 1 eV in the volume is within the method's error, so even its sign is unsure."]}, "run_times": {"this_property": ["r²SCAN+rVV10 relaxation in a fixed cell, 5 runs (6 atoms, 363 k-points): from 8 s (1 step) to 20 s (4 steps) on 4 vCPUs (AMD EPYC), summing to 68 s.", "r²SCAN+rVV10 single point with band energies, 3 runs (6 atoms, 98 k-points, bands at 47 k-points): 5 s each on 4 vCPUs (AMD EPYC), summing to 15 s.", "Together these used 5.5 vCPU-minutes."]}}